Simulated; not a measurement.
{"formula": "C26H24Cl6Ga2P2", "space_group": "P-1", "property": "relaxed structure and formation energy", "method": {"name": "r²SCAN+rVV10", "program": "dft", "known_error": "On molecular and organic crystals with hydrogen in our tests, none with a Hubbard U, it put 14 formation energies 0.1 eV per atom below their measured enthalpies, and made volumes 5% too small, on average. Its competing phases and elements may have used any of our builds. Put on one zero, their energies agreed within 0.13 meV per atom in nine of ten, but about one magnetic run in fifty ended in another state."}, "notes": ["The hull is built from a list of measured and predicted phases of these elements, in the same method. Most of those were relaxed by a learned potential and then loosely by DFT, which in a few left the potential's cell as it was.", "The formation energy leaves out zero-point energy, which matters with so much hydrogen.", "The cohesive energy is relative to free atoms, and not to free molecules.", "An organic compound can lie far above the hull and still keep, since its bonds change only over high barriers.", "The groups are judged by their atoms' distances, and leave out bonds to metals.", "A label such as C1 counts that element's sites, in the structure's order.", "Our list of phases has no other structure of this formula, so none was compared.", "In a crystal of molecules, the gap in r²SCAN+rVV10 was typically 35 to 45% narrower than by G₀W₀ in our tests."], "structure": {"cell": {"a": 8.06, "b": 9.385, "c": 11.635, "alpha": 66.89, "beta": 77.57, "gamma": 65.87}, "sites": [["Ga", "2i", 0.1767, 0.2888, 0.2765], ["C", "2i", 0.0991, 0.1309, 0.8083], ["C", "2i", 0.1452, 0.0854, 0.9295], ["C", "2i", 0.2076, 0.0388, 0.7328], ["C", "2i", 0.2991, 0.9474, 0.9761], ["C", "2i", 0.3378, 0.4033, 0.8111], ["C", "2i", 0.351, 0.5544, 0.7913], ["C", "2i", 0.3642, 0.9017, 0.7786], ["C", "2i", 0.4012, 0.4971, 0.3656], ["C", "2i", 0.4163, 0.6472, 0.3454], ["C", "2i", 0.4097, 0.8558, 0.9011], ["C", "2i", 0.4536, 0.3029, 0.7431], ["C", "2i", 0.4768, 0.9225, 0.5174], ["C", "2i", 0.4816, 0.604, 0.7027], ["P", "2i", 0.4821, 0.21, 0.3199], ["H", "2i", -0.0212, 0.2382, 0.7722], ["H", "2i", 0.0608, 0.1572, 0.9883], ["H", "2i", 0.1686, 0.0754, 0.639], ["H", "2i", 0.236, 0.3651, 0.8797], ["H", "2i", 0.261, 0.6322, 0.8447], ["H", "2i", 0.2973, 0.4605, 0.4333], ["H", "2i", 0.3244, 0.7257, 0.3978], ["H", "2i", 0.3334, 0.9119, 0.0709], ["H", "2i", 0.3349, 0.9536, 0.502], ["H", "2i", 0.4437, 0.1842, 0.7604], ["H", "2i", 0.4381, 0.1547, 0.5389], ["H", "2i", 0.4694, 0.2507, 0.0625], ["Cl", "2i", 0.0034, 0.3479, 0.4355], ["Cl", "2i", 0.146, 0.5016, 0.1044], ["Cl", "2i", 0.1415, 0.085, 0.2521]], "relaxed_in": "r²SCAN+rVV10", "before_relaxation": {"source": "a measured one from the Crystallography Open Database", "space_group": "P-1", "cell": {"a": 8.359, "b": 9.457, "c": 11.644, "alpha": 66.14, "beta": 77.06, "gamma": 65.54}, "sites": [["Ga", "2i", 0.1778, 0.2904, 0.2769], ["C", "2i", 0.1065, 0.1153, 0.8124], ["C", "2i", 0.1539, 0.0766, 0.9307], ["C", "2i", 0.2143, 0.0241, 0.7372], ["C", "2i", 0.3086, 0.947, 0.9752], ["C", "2i", 0.3354, 0.4127, 0.8003], ["C", "2i", 0.3533, 0.559, 0.7843], ["C", "2i", 0.3721, 0.896, 0.7806], ["C", "2i", 0.3947, 0.5017, 0.3613], ["C", "2i", 0.415, 0.6466, 0.345], ["C", "2i", 0.4183, 0.8569, 0.9008], ["C", "2i", 0.45, 0.3108, 0.7357], ["C", "2i", 0.4819, 0.9203, 0.5182], ["C", "2i", 0.4881, 0.602, 0.7033], ["P", "2i", 0.475, 0.2136, 0.3184], ["H", "2i", 0.0002, 0.2043, 0.7822], ["H", "2i", 0.0801, 0.1392, 0.9818], ["H", "2i", 0.1805, 0.0491, 0.6565], ["H", "2i", 0.2437, 0.3822, 0.8561], ["H", "2i", 0.2739, 0.6291, 0.8285], ["H", "2i", 0.3015, 0.4726, 0.4161], ["H", "2i", 0.3362, 0.717, 0.3891], ["H", "2i", 0.3395, 0.9198, 0.0573], ["H", "2i", 0.3574, 0.9498, 0.5052], ["H", "2i", 0.436, 0.2113, 0.7467], ["H", "2i", 0.4431, 0.1414, 0.5378], ["H", "2i", 0.4751, 0.2313, 0.0686], ["Cl", "2i", 0.0155, 0.3431, 0.4385], ["Cl", "2i", 0.1421, 0.5042, 0.1052], ["Cl", "2i", 0.1494, 0.086, 0.2545]]}}, "values": {"formation_energy_eV_per_atom": -0.209, "energy_above_hull_meV_per_atom": 112, "cohesive_energy_eV_per_atom": 4.83, "band_gap_eV": 4.09, "gap_is_direct": false, "least_direct_gap_eV": 4.13, "density_g_per_cm3": 1.69, "volume_Å3_per_atom": 12.29, "magnetic_order": "none", "covalent_groups_of_non_metals_per_formula_unit": {"C26H24P2": 1}, "dimensions_of_bonding": 0, "is_polar": false, "nearest_neighbours_Å": {"C–H": 1.08, "C–C": 1.39, "C–P": 1.79, "Ga–Cl": 2.17}, "neighbours": {"Ga": "3 Cl (2 at 2.17 and 1 at 2.18 Å) and 1 P at 2.37 Å [GaCl₃P tetrahedron, angles 103 to 114°]", "C1, C2, C3, C4, C5, C6, C8, C9, C10 and C11": "1 H at 1.08 to 1.09 Å and 2 C at 1.39 to 1.40 Å (C–C–C 119 to 120°)", "C7 and C13": "2 C at 1.39 to 1.40 Å (120 to 121° apart) and 1 P at 1.79 to 1.80 Å", "C12": "2 H at 1.09 and 1.10 Å (107° apart), 1 C at 1.53 Å and 1 P at 1.82 Å (C–C–P 112°)", "P": "3 C (1 at 1.79, 1 at 1.80 and 1 at 1.82 Å) and 1 Ga at 2.37 Å", "H1, H2, H3, H4, H5, H6, H7, H8, H9, H10, H11 and H12": "1 C at 1.08 to 1.10 Å", "Cl1, Cl2 and Cl3": "1 Ga at 2.17 to 2.18 Å"}, "lowest_mixture_of_other_formulas": [{"formula": "GaC6PH15Cl3", "space_group": "P2_1/c", "share_of_atoms": 0.433, "formation_energy_eV_per_atom": -0.41}, {"formula": "C", "share_of_atoms": 0.283}, {"formula": "C4H12PCl", "space_group": "P6_3mc", "share_of_atoms": 0.225, "formation_energy_eV_per_atom": -0.318, "structure_is_by_analogy": true}, {"formula": "GaCl3", "space_group": "P2_1/c", "share_of_atoms": 0.05, "formation_energy_eV_per_atom": -1.366, "structure_is_by_analogy": true}, {"formula": "GaP", "space_group": "F-43m", "share_of_atoms": 0.008, "formation_energy_eV_per_atom": -0.515, "structure_is_from": "the Materials Project"}], "energy_above_that_mixture_meV_per_atom": 112}, "measured": ["Measured at 120 K: a = 8.359 Å, b = 9.457 Å, c = 11.644 Å, α = 66.14°, β = 77.06° and γ = 65.54° (Cheng et al., Acta Crystallographica E, 2007; COD 2213995). The relaxed volume is 3.6% smaller. In the measured cell, the relaxed fractional coordinates put every atom but H within 0.13 Å of its measured place, and every H within 0.29 Å. A measured place of H is often rough, above all where it was found with X-rays, which hardly see H and put it too near the atom that it is bonded to."], "notes_on_the_results": {"notes": ["DFT reaches this structure both by itself and after a learned potential has taken the relaxation's first steps. No distortion of lower symmetry was looked for, except any that an order of spins or orbitals brings, so the crystal may be unstable against one.", "The strongest bonds, judged by their lengths, form separate Ga₂C₂₆P₂H₂₄Cl₆ groups, and the shortest contact between those is H–H at 2.59 Å. Between atoms other than H it is C–C at 3.18 Å.", "The formation energy is relative to α-Ga, graphite, black P (measured enthalpies usually start from red P or else from white P, which lies higher), H₂ molecules and Cl₂ molecules.", "The GaCl₃ in the mixture lies 5 meV per atom below a measured form, which is in space group C2/m (COD 8103997).", "No moments survive from a start with parallel spins.", "The band gap is indirect, from a point near k = (0.27, −0.17, 0.03) to the zone-boundary point k = (0.5, 0.5, 0.5). The least direct gap lies at a point near k = (0.26, −0.18, 0.11). Here k is in the reciprocal axes of the conventional cell."]}, "run_times": {"relaxation_and_ground_state": ["The learned potential PET-MAD, first guess at the structure, which DFT may not use (60 atoms): 47 s on 4 vCPUs (AMD EPYC).", "r²SCAN+rVV10 single point, 2 runs (60 atoms, spin-polarised): 12 s (12 k-points) and 20 s (18 k-points) on 16 vCPUs.", "r²SCAN+rVV10 relaxation, 5 runs (60 atoms): from 10 s (18 k-points, 2 steps) to 71 s (12 k-points, 14 steps) on 16 vCPUs, summing to 2.7 min.", "r²SCAN+rVV10 single point with band energies, 3 runs (60 atoms, 18 k-points): from 19 s (bands at 45 k-points) to 36 s (bands at 66 k-points) on 16 vCPUs, summing to 80 s.", "Together these used 76 vCPU-minutes."]}}